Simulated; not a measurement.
{"formula": "Sr3ZrSi2O9", "space_group": "P2_1/c", "property": "refractive index and optical absorption", "method": {"name": "r²SCAN by independent particles, moved to HSE06's gap, without excitons, local fields, phonons or spin–orbit coupling", "program": "dft", "known_error": "In our tests on 54 crystals with direct gaps over 1.2 eV, it missed the refractive index measured below the gap by 3% on average, while Abbe numbers were about a quarter too high, and absorption near the edge was often only half the measured."}, "notes": ["The onsets share the error of HSE06's gap. In our tests on 19 crystals other than halides to which it gave over 6 eV, HSE06 missed the measured gap, mostly an edge of absorption, by 0.65 eV on average, and was usually too narrow.", "The remaining notes are on the crystal's structure and ground state.", "The gap in r²SCAN is typically 20 to 30% too narrow, by our tests."], "structure": {"cell": {"a": 7.597, "b": 10.368, "c": 10.943, "beta": 91.24}, "sites": [["Sr", "4e", 0.1182, 0.1594, 0.0804], ["Sr", "4e", 0.3688, 0.0796, 0.3856], ["Sr", "4e", 0.3697, 0.6841, 0.4053], ["Zr", "4e", 0.1192, 0.5582, 0.1122], ["Si", "4e", 0.1679, 0.6271, 0.6897], ["Si", "4e", 0.4069, 0.137, 0.7966], ["O", "4e", 0.0821, 0.5074, 0.7628], ["O", "4e", 0.0889, 0.1104, 0.5078], ["O", "4e", 0.1061, 0.7302, 0.2334], ["O", "4e", 0.1462, 0.6014, 0.5453], ["O", "4e", 0.3147, 0.0051, 0.7486], ["O", "4e", 0.3259, 0.6118, 0.0176], ["O", "4e", 0.359, 0.2368, 0.2154], ["O", "4e", 0.3797, 0.6132, 0.7315], ["O", "4e", 0.3813, 0.1646, 0.9401]], "relaxed_in": "r²SCAN", "starting_structure": "a guess, made by putting other elements into another crystal's structure, and relaxing or resizing it with learned potentials"}, "values": {"refractive_index_at_long_wavelengths": 1.73, "electronic_permittivity": 2.99, "refractive_index_at_589_nm": 1.75, "refractive_index_at_589_nm_by_polarisation": {"along b": 1.74, "at 31° from c": 1.75, "at 30° from a": 1.76}, "birefringence_at_long_wavelengths": 0.022, "birefringence_at_589_nm": 0.024, "abbe_number": 54, "onset_of_direct_absorption_at_1_per_μm_eV": 6.42, "onset_above_band_gap_eV": 0.2, "onset_of_direct_absorption_at_10_per_μm_eV": 6.83, "direct_absorption_at_589_nm_per_μm": 0, "efficiency_of_an_ideal_solar_cell_0.5_μm_thick_by_direct_absorption_percent": 0.0}, "ground_state": {"method": "r²SCAN", "program": "dft", "energy_above_hull_meV_per_atom": 0, "magnetic_order": "none"}, "notes_on_the_results": {"notes": ["Every transition is moved up by 1.06 eV, which makes the least direct gap 6.29 eV, as in HSE06. The band gap in HSE06 is 6.22 eV, and without phonons nothing is absorbed between the two.", "The transition across r²SCAN's least direct gap, at Γ, is weak: its Kane energy 2|p|²/m is 0.16 eV, as a mean over polarisations. The first transition at that point whose mean Kane energy is 1 eV or more lies 0.86 eV higher.", "Some polarisation reaches 1 per μm at 6.37 eV, and at 6.52 eV all of them do, a spread of 0.16 eV. The first polarisation lies at 39° from c and the last at 23° from a, 76° apart.", "Up to 13 eV, the mean ε₂, smoothed by 0.1 eV, has peaks of 2.4 at 7.6 eV and 3.7 at 11.3 eV."]}, "run_times": {"this_property": ["HSE06 single point with band energies (60 atoms, 8 k-points, bands at 5 k-points): 33 s on 32 vCPUs (AMD EPYC).", "r²SCAN single point with independent-particle optics (60 atoms, 24 k-points, 470 bands, k·p interpolation between the k-points): 2.5 min on 16 vCPUs (Intel Xeon).", "r²SCAN single point with independent-particle optics (60 atoms, 24 k-points, 1 k-point for the optics, 194 empty bands): 55 s on 16 vCPUs (Intel Xeon).", "Together these used 73 vCPU-minutes."]}}